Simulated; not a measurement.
{"formula": "BaNiTeO6", "space_group": "P312", "property": "refractive index and optical absorption", "method": {"name": "r²SCAN+U by independent particles, moved to HSE06's gap, without excitons, local fields, phonons or spin–orbit coupling", "program": "dft"}, "notes": ["If p, d or f levels of Te form a band edge, spin–orbit coupling mixes them, which can brighten a weak or forbidden transition, though not one that parity forbids, and can shrink the spread between polarisations.", "The onsets share the error of HSE06's gap. In our tests on eight compounds of Cr, Fe, Co or Ni without moments, HSE06's gap was always wider than the measured one, by 0.5 to 2.3 eV, about as much as it lay above plain r²SCAN's.", "Coordinates of k are in the reciprocal axes of the conventional cell.", "The remaining notes are on the crystal's structure and ground state.", "In a compound of low-spin Fe, Co or Ni without moments, the gap in r²SCAN+U can be too wide as well as too narrow."], "caution": "Some of these results are doubtful; see the notes after them.", "structure": {"cell": {"a": 5.041, "c": 5.86}, "sites": [["Ba", "1a", 0, 0, 0], ["Ni", "1d", "1/3", "2/3", 0.5], ["Te", "1f", "2/3", "1/3", 0.5], ["O", "6l", 0.0077, 0.3851, 0.6831]], "relaxed_in": "r²SCAN+U (U = 2.4 eV on Ni)", "starting_structure": "a calculated one from the Alexandria database"}, "values": {"refractive_index_at_long_wavelengths": 2.12, "electronic_permittivity": 4.51, "refractive_index_at_589_nm": 2.26, "refractive_index_at_589_nm_by_polarisation": {"across c": 2.33, "along c": 2.1}, "birefringence_at_long_wavelengths": 0.169, "birefringence_at_589_nm": 0.232, "abbe_number": 9.7, "onset_of_direct_absorption_at_1_per_μm_eV": 3.22, "onset_above_band_gap_eV": 0.06, "onset_of_direct_absorption_at_10_per_μm_eV": 3.43, "direct_absorption_at_589_nm_per_μm": 0, "efficiency_of_an_ideal_solar_cell_0.5_μm_thick_by_direct_absorption_percent": 2.7}, "ground_state": {"method": "r²SCAN+U", "program": "dft", "energy_above_hull_meV_per_atom": 14, "magnetic_order": "none"}, "notes_on_the_results": {"notes": ["The shift to HSE06's gap, of 1.27 eV, is probably set by d or f levels. It would then be false for the other transitions, and this spectrum far from the real one.", "Every transition is moved up by 1.27 eV, which makes the least direct gap 3.16 eV, as in HSE06. That is also its band gap.", "The transition across r²SCAN+U's least direct gap, at a point near k = (0.66, −0.33, 0.04), is weak: its Kane energy 2|p|²/m is 0.07 eV, as a mean over polarisations (0.00 across c and 0.20 along c). The first transition at that point whose mean Kane energy is 1 eV or more lies 2.24 eV higher.", "Some polarisation reaches 1 per μm at 3.16 eV, and at 3.30 eV all of them do, a spread of 0.13 eV. By axis, it is first reached at 3.30 eV across c and 3.16 eV along c.", "Up to 10 eV, the mean ε₂, smoothed, has peaks of 7.6 at 3.9 eV, 2.6 at 5.2 eV, 4.3 at 6.0 eV and 2.3 at 9.1 eV.", "Sunlight (AM1.5G) offers 1.2 mA/cm² above the band gap of 3.16 eV, of which a film 500 nm thick on a mirror, with no reflection at its front, absorbs 1.0. With only the radiative loss of a perfect absorber with that gap, a film's efficiency would be 2.7%.", "If this gap lies between the filled and the empty d levels of Ni, HSE06 may overstate it, since in pyrite it sets such levels over 1 eV farther apart than GW does (Zhang and Jiang, 2021, Front. Chem. 9, 747972). The onsets would then be too high, and the index too low."], "on_the_method": {"known_error": "In our test on pyrite, in which so large a shift was set by d levels, this method put the edge of absorption over 1 eV too high."}}, "run_times": {"this_property": ["HSE06 single point with band energies (9 atoms, 81 k-points, bands at 5 k-points): 25 s on 16 vCPUs (AMD EPYC).", "r²SCAN+U single point with independent-particle optics, 2 runs (9 atoms, 448 k-points): 29 s (1 k-point for the optics, 24 empty bands) and 6.9 min (39 empty bands) on 4 vCPUs (AMD EPYC).", "Together these used 36 vCPU-minutes."]}}